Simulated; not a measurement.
{"formula": "Ca2Cu2Si", "space_group": "C2/c", "property": "orbital make-up of the electronic states", "method": {"name": "r²SCAN, with Löwdin's projections of the states", "program": "our DFT code", "known_error": "In our tests on 61 crystals, our DFT code and VASP agreed within 0.05 eV on a centre and 1 point on a share nine times in ten, but another choice of orbitals often changes a share by 10 to 60% of itself, and typically moves a centre by 0.1 eV, or by 0.3 for an early metal's d and 0.7 for a metal's p."}, "notes": ["Our DFT code projects the states on free atoms' orbitals, made orthogonal by Löwdin's method, and our own script averages over energy, so counts and shares are approximate.", "A shell's centre is the mean energy of the middle 80% of its filled states, over all its element's atoms, and its marks are the means around their 10% and 90% points. Its count includes its share of the bonds, so a formally empty shell has one too.", "Energies are from the Fermi level, and states are counted down to −12 eV, or −17 for Si 3p. A shell may have gaps between its marks, so its centre is a mean and needn't be a level. Weight in a distant band can pull a mark far out, and the centre too.", "Densities of states are of both spins, and are converged to about 5%, except beside narrow peaks and in dips. Those at the Fermi level are averaged over about 0.1 eV, so beside a steep edge they take in its tail.", "The rest of the states lies in shells that aren't named, such as most elements' outer s, or in no orbital, as between the atoms. Most metals' empty p shells aren't projected on, so their neighbours' counts and shares take in part of that weight.", "The empty d shell of Ca is projected on for the shares, and not for the counts.", "The d shell of Ca is wide enough to take in part of the neighbours' states, so its weight at the Fermi level can be too high."], "values": {"filled_shells": {"Cu 3d": {"electrons_per_atom": 9.8, "centre_eV": -3.43, "lower_mark_eV": -4.1, "upper_mark_eV": -2.7}, "Si 3p": {"electrons_per_atom": 4.1, "centre_eV": -2.73, "lower_mark_eV": -5.2, "upper_mark_eV": -0.7}}, "states_at_the_fermi_level_per_eV_per_atom": 0.25, "mean_states_per_eV_per_atom_in_ranges_from_the_fermi_level": {"−1.5 to 0 eV": 0.38, "−0.3 to 0 eV": 0.2, "0 to 0.3 eV": 0.54, "0 to 1.5 eV": 0.58}, "shares_at_the_fermi_level_percent": {"Ca 3d": 46, "Si 3p": 13, "Cu 3d": 7, "the rest": 34}, "states_at_the_fermi_level_per_eV_per_atom_of_its_element": {"Ca 3d": 0.28, "Cu 3d": 0.045, "Si 3p": 0.17}}, "structure": {"cell": {"a": 9.236, "b": 5.514, "c": 7.836, "beta": 102.12}, "sites": [["Ca", "8f", 0.1535, 0.1235, 0.1558], ["Cu", "8f", 0.1246, 0.3745, 0.5015], ["Si", "4e", 0, 0.6254, 0.25]], "relaxed_in": "r²SCAN", "starting_structure": "a calculated one from the Alexandria database"}, "ground_state": {"method": "r²SCAN", "program": "our DFT code", "energy_above_hull_meV_per_atom": 27, "magnetic_order": "none"}, "notes_on_the_results": {"notes": ["Within 1.5 eV of the Fermi level the density of states, per eV and atom and averaged over about 0.1 eV, is highest (0.94) at +1.30 eV. Within 1.5 eV of the Fermi level it is lowest (0.18) at −0.10 eV."]}, "run_times": {"this_property": ["Our DFT code, r²SCAN single point with density of states, 2 runs (10 atoms, 320 k-points, 1,764-point k-mesh for the density of states): 40 to 44 s each on 16 vCPUs (AMD EPYC).", "Of these, the runs added for the analysis of the shells (methods run: r²SCAN) used 11 vCPU-minutes.", "Of these, the runs added for the analysis of the Fermi level (methods run: r²SCAN) used 12 vCPU-minutes.", "A calculation may also rest on runs that weren't added for it."]}}